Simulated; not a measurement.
{"formula": "Cu8As2P", "space_group": "Immm", "property": "relaxed structure and formation energy", "method": {"name": "r²SCAN", "program": "dft", "known_error": "On compounds other than oxides and halides in our tests, it missed measured formation enthalpies by 0.06 eV per atom and volumes by 1.6% on average. Its competing phases and elements may have used any of our builds. Put on one zero, their energies agreed within 0.13 meV per atom in nine of ten, but about one magnetic run in fifty ended in another state."}, "notes": ["The hull is built from a list of measured and predicted phases of these elements, in the same method. Most of those were relaxed by a learned potential and then loosely by DFT, which in a few left the potential's cell as it was.", "In our tests the cohesive energies of 22 transition metals missed by 0.4 eV per atom on average, and a compound carries its elements' errors in proportion.", "The states at the Fermi level are averaged over about 0.1 eV.", "A label such as Cu1 counts that element's sites, in the structure's order.", "The formation energy is relative to fcc Cu, black As (not its usual form) and black P (measured enthalpies usually start from red P or else from white P, which lies higher).", "Our list of phases has no other structure of this formula, so none was compared."], "structure": {"cell": {"a": 3.801, "b": 6.8, "c": 11.261}, "sites": [["Cu", "4g", 0, 0.2295, 0], ["Cu", "4i", 0, 0, 0.1843], ["Cu", "8l", 0, 0.257, 0.3443], ["As", "4j", 0.5, 0, 0.3424], ["P", "2b", 0, 0.5, 0.5]], "relaxed_in": "r²SCAN", "before_relaxation": {"source": "a calculated one from the Alexandria database", "space_group": "Immm", "cell": {"a": 3.789, "b": 7.107, "c": 11.14}, "sites": [["Cu", "4g", 0, 0.2273, 0], ["Cu", "4i", 0, 0, 0.1842], ["Cu", "8l", 0, 0.2585, 0.3412], ["As", "4j", 0.5, 0, 0.3466], ["P", "2b", 0, 0.5, 0.5]]}}, "values": {"formation_energy_eV_per_atom": 0.061, "energy_above_hull_meV_per_atom": 97, "cohesive_energy_eV_per_atom": 3.6, "band_gap_eV": 0.0, "states_at_fermi_level_per_eV_per_atom": 0.23, "unenhanced_sommerfeld_coefficient_mJ_per_K2_per_mol_of_atoms": 0.54, "density_g_per_cm3": 7.86, "volume_Å3_per_atom": 13.23, "magnetic_order": "none", "dimensions_of_bonding": 3, "is_polar": false, "nearest_neighbours_Å": {"Cu–P": 2.41, "Cu–Cu": 2.51, "Cu–As": 2.56}, "neighbours": {"Cu1": "2 P at 2.46 Å, 2 As at 2.56 Å and 6 Cu (4 at 2.59 and 2 at 2.60 Å) [CuP₂As₂ tetrahedron, angles 88 to 117°]", "Cu2": "8 Cu (2 at 2.51, 4 at 2.54 and 2 at 2.60 Å), 2 As at 2.60 Å and 2 P at 2.81 Å", "Cu3": "1 P at 2.41 Å, 7 Cu at 2.51 to 2.85 Å and 3 As (2 at 2.58 and 1 at 2.67 Å) [CuPAs₃ tetrahedron, angles 95 to 118°]", "As": "10 Cu at 2.56 to 2.67 Å", "P": "12 Cu (4 at 2.41, 4 at 2.46 and 4 at 2.81 Å) [PCu₁₂ cuboctahedron]"}, "lowest_mixture_of_other_formulas": [{"formula": "Cu", "share_of_atoms": 0.527}, {"formula": "Cu2P", "space_group": "Fm-3m", "share_of_atoms": 0.273, "formation_energy_eV_per_atom": -0.123, "structure_is_from": "Alexandria"}, {"formula": "CuAs10", "space_group": "P-1", "share_of_atoms": 0.2, "formation_energy_eV_per_atom": -0.011, "structure_is_by_analogy": true}], "energy_above_that_mixture_meV_per_atom": 97}, "notes_on_the_results": {"notes": ["DFT reaches this structure both by itself and after a learned potential has taken the relaxation's first steps. No distortion of lower symmetry was looked for, except any that an order of spins or orbitals brings, so the crystal may be unstable against one.", "Through its 2 As and 2 P, Cu1 shares edges with 8 Cu, and corners with 24 Cu (Cu–P/As–Cu 96 to 180°). Through its 2 As and 2 P, Cu2 shares edges with 11 Cu, and corners with 18 Cu (Cu–As/P–Cu 118 to 180°). Through its 3 As and 1 P, Cu3 shares edges with 9 Cu, and corners with 20 Cu (Cu–P/As–Cu 93 to 180°).", "No lower state came from starting with parallel spins."]}, "run_times": {"relaxation_and_ground_state": ["The learned potential PET-MAD, first guess at the structure, which DFT may not use (11 atoms): 11 s on 4 vCPUs (AMD EPYC).", "r²SCAN single point, 6 runs (11 atoms): from 21 s (72 k-points, spin-polarised) to 49 s (675 k-points) on 4 vCPUs (Intel Xeon), summing to 3.1 min.", "r²SCAN relaxation, 2 runs (11 atoms): 10 s (300 k-points, 7 steps) and 15 s (675 k-points, 6 steps) on 16 vCPUs (AMD EPYC).", "r²SCAN relaxation (11 atoms, 96 k-points, 4 steps): 26 s on 4 vCPUs (Intel Xeon).", "r²SCAN single point with band energies (11 atoms, 300 k-points, bands at 249 k-points): 9 s on 16 vCPUs (AMD EPYC).", "Together these used 24 vCPU-minutes."]}}